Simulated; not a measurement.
{"what": "The passage of one Pt atom through monolayer h-BN with a divacancy.", "series": ["Metals through monolayer h-BN with a divacancy (the metal changes)", "Pt through openings in monolayer h-BN (the opening changes)", "Pt through sheets with a divacancy (the sheet changes)"], "method": "Plane-wave PAW DFT in our DFT code, with a smooth cutoff about 570 eV, Gaussian smearing of 0.01 eV, a dipole correction and a search for lower electronic states at each minimum and top. Structures, and every value that names no other method, are from r²SCAN+rVV10 on Γ alone, at its own lattice constant. The values of HSE06+rVV10, rev-vdW-DF2, RPBE are single points at those structures, and not their own minima or saddles. HSE06's rVV10 has our DFT code's own fitted damping. RPBE has no dispersion. The periodic cell is neutral, with one guest, and the sheet free-standing, with no substrate, metal film or field. Energies are static, with no zero-point or thermal terms, and with collinear spin and no spin–orbit coupling.", "search": "The learned potential PET-MAD-S 1.6 proposed the structures: it dropped the atom on up to ten spots of each face (or of one, where they're alike) and put it at 16 random places in the sheet, all within 2.5 Å of the defect's middle, and relaxed 6 ways through, of which 1 had its minima relaxed in DFT. The minima and tops given here were then relaxed in r²SCAN+rVV10, with every atom free and the cell fixed, the tops by a climbing elastic band. The atom was also dropped into the widest channel in r²SCAN+rVV10 itself. The path is the lowest over all those hops, which may be joined through copies by symmetry. Hops that looked far lower than the highest weren't climbed. No path was tried on which the atom stays behind in place of one of the sheet's, so a lower route may exist.", "lab_check": "The barriers are unchecked, as we found no measured one for a metal's passage through a known opening. Against related measurements, mostly on supported sheets or bulk crystals, r²SCAN+rVV10 missed two of our marks. Taking a top under the free atom's energy plus 0.3 eV as passable, it gave 4 of 5 reported outcomes (3 of them inferred with DFT's help), but not the only one that was blocked, Au at bilayer silica. For K on graphene it gave a binding 46% (0.46 eV) stronger, and a height just over 7% lower, than those on graphite, against marks of 25% and 7%. It met our marks on 6 bond lengths in graphene's holes (1.2% off on average; 4 are EXAFS fits of N-doped carbon powders) and on adatoms' sites and magnetism (5 of 6 right, but not Co's site).", "known_errors": "The search can miss a lower path or minimum. A second one, with other random starts and twice the effort, moved 5 of 58 random cases' barriers by over 0.1 eV: one down by 0.4 eV (53%), and four up by 8 to 14%. Another learned potential led DFT to a barrier over 0.1 eV lower in 2 of 27 (by 4 to 5%), and to such a deeper minimum in 1 of 28 (by 7% of its binding). Cells about twice as large moved 10 barriers by 0.05 eV on average (1.5% of their mean, but 45% of the smallest), and their binding energies by up to 7%, though the cases that depend most on the k-mesh weren't among them. In 4 cases VASP, on the same structures, differed by up to 0.02 eV in the barrier (at most 8%) and up to 0.13 eV in the binding energy (29% of that one).", "definitions": "A minimum counts if the guest has pulled none of the sheet's atoms from its place and lies within 3.3 Å of the defect's axis, or else only where no other was found. A landing is the lowest such one that an atom dropped from that side relaxed into, which can lie within the sheet, or at which the proposed paths stopped at over 0.5 Å from the middle on that side, if the way from there has the same top. A barrier is the path's top over that landing, so it leaves out the energy to get away again afterwards. The binding energy is the free atom's and the empty sheet's, less that of the deepest minimum that counts, which needn't lie on the path. A height is over the sheet's middle plane, as that lies about the atom. The solid metal is fcc Pt.", "empty_sheet": {"cell": "B35N35", "unstrained_lattice_constant_A": 2.499, "faces_are_alike": true, "widest_straight_channel_radius_to_the_nuclei_A": 1.9, "buckling_A": 0.02, "cell_moment_muB": {"r²SCAN+rVV10": 0.0, "HSE06+rVV10": 0.0, "rev-vdW-DF2": 0.0, "RPBE": 0.0}, "highest_filled_and_lowest_empty_level_from_the_upper_vacuum_eV": {"r²SCAN+rVV10": [-6.04, -4.43], "HSE06+rVV10": [-6.59, -4.02]}, "about": "This is the lowest form that was found from starts near the plain cut. One whose atoms have hopped to other sites could be lower.", "largest_move_as_the_opening_relaxed_A": 0.24}, "free_atom_moment_muB": {"r²SCAN+rVV10": 2.0, "HSE06+rVV10": 2.0, "rev-vdW-DF2": 2.0, "RPBE": 2.0}, "outcome": "In r²SCAN+rVV10 the cell's moment is 2 μB at the upper landing and 0 at the top, so the barrier assumes that the spin changes freely on the way. In r²SCAN+rVV10 the opening holds the atom 6.8 eV more tightly than the perfect sheet does, so getting away costs more than passing.", "energies": {"barrier_from_above_eV": {"r²SCAN+rVV10": 0.4, "HSE06+rVV10": 0.29, "rev-vdW-DF2": 0.26, "RPBE": 0.34}, "binding_energy_eV": {"r²SCAN+rVV10": 8.55, "HSE06+rVV10": 8.25, "rev-vdW-DF2": 8.19, "RPBE": 7.15}, "top_over_the_free_atom_eV": {"r²SCAN+rVV10": -8.15, "HSE06+rVV10": -7.95, "rev-vdW-DF2": -7.93, "RPBE": -6.81}, "deepest_minimum_over_the_solid_metal_eV": {"r²SCAN+rVV10": -2.44}, "top_over_the_solid_metal_eV": {"r²SCAN+rVV10": -2.04}, "deepest_minimum_over_an_adatom_on_the_perfect_sheet_eV": {"r²SCAN+rVV10": -6.85, "HSE06+rVV10": -6.69, "rev-vdW-DF2": -6.4, "RPBE": -6.12}, "top_over_an_adatom_on_the_perfect_sheet_eV": {"r²SCAN+rVV10": -6.45, "HSE06+rVV10": -6.4, "rev-vdW-DF2": -6.14, "RPBE": -5.78}}, "agreement": {"barrier_from_above": "The 4 functionals span 0.14 eV (35% of r²SCAN+rVV10's value), and agree on the sign.", "binding_energy": "The 4 functionals span 1.40 eV (16% of r²SCAN+rVV10's value), and agree on the sign.", "top_over_the_free_atom": "The 4 functionals span 1.34 eV (16% of r²SCAN+rVV10's value), and agree on the sign."}, "rates": {"about": "log₁₀ of the passages a second of an atom at the upper landing, by Arrhenius's law with an assumed, and not calculated, attempt frequency of 10¹³ per second. It leaves out getting away on the far side, and the atom's leaving by easier ways.", "at_100_C": {"r²SCAN+rVV10": 7.6, "HSE06+rVV10": 9.1, "rev-vdW-DF2": 9.5, "RPBE": 8.4, "spread_in_decades": 1.9}, "at_400_C": {"r²SCAN+rVV10": 10.0, "HSE06+rVV10": 10.8, "rev-vdW-DF2": 11.1, "RPBE": 10.5, "spread_in_decades": 1.0}}, "landing_from_above": {"height_A": 0.76, "nearest_neighbours_A": {"N": [2.05, 2.05], "B": [2.06, 2.06]}, "guest_hirshfeld_moment_muB": 0.9, "guest_bader_charge_e": -0.01, "largest_move_of_a_sheet_atom_A": 0.5, "cell_moment_muB": {"r²SCAN+rVV10": 2.0, "HSE06+rVV10": 2.0, "rev-vdW-DF2": 2.0, "RPBE": 2.0}, "highest_filled_and_lowest_empty_level_from_the_upper_vacuum_eV": {"r²SCAN+rVV10": [-5.55, -4.36], "HSE06+rVV10": [-6.17, -4.11]}}, "top_of_the_path": {"height_A": 0.5, "nearest_neighbours_A": {"N": [2.0, 2.0], "B": [2.04, 2.08]}, "guest_hirshfeld_moment_muB": 0.0, "guest_bader_charge_e": 0.08, "largest_move_of_a_sheet_atom_A": 0.67, "cell_moment_muB": {"r²SCAN+rVV10": 0.0, "HSE06+rVV10": 0.0, "rev-vdW-DF2": 0.0, "RPBE": 0.0}, "highest_filled_and_lowest_empty_level_from_the_upper_vacuum_eV": {"r²SCAN+rVV10": [-5.45, -4.43], "HSE06+rVV10": [-6.04, -4.13]}, "energy_of_bending_the_sheet_alone_eV": 1.47}, "path": {"about": "From above to below, in r²SCAN+rVV10. Energies count from the landing from above, and the images' include the smearing's entropy.", "steps": [{"minimum_eV": 0.0, "height_A": 0.76, "nearest_neighbours_A": {"N": [2.05, 2.05], "B": [2.06, 2.06]}}, {"hop": "climbed", "top_eV": 0.4, "images_height_A": [0.76, 0.5, -0.01, -0.51, -0.76], "images_eV": [0.0, 0.4, 0.39, 0.4, 0.0], "images_cell_moment_muB": [2.0, 0.0, 0.0, 0.0, 2.0]}, {"minimum_eV": 0.0, "height_A": -0.76, "nearest_neighbours_A": {"N": [2.05, 2.05], "B": [2.06, 2.06]}}], "crosses_this_far_from_the_axis_A": 0.3, "higher_paths_tops_eV": [0.93]}, "structures": {"about": "Cartesian positions in Å, from r²SCAN+rVV10, of the guest and of 24 of the sheet's atoms about its way.", "cell": [[14.996, 0.0, 0.0], [-7.498, 12.987, 0.0], [0.0, 0.0, 14.0]], "empty": ["B -1.95 2.53 0.00", "N -0.71 1.88 0.00", "N -1.90 3.98 0.00", "B 1.90 -3.95 0.00", "B 0.79 -1.63 0.00", "N 1.93 -2.51 0.00", "B 1.81 0.13 0.00", "N 3.14 -0.41 0.00", "B 0.60 2.41 0.00", "N 1.81 1.63 0.00", "B -0.63 4.66 0.00", "N 0.61 3.90 0.00", "B 3.19 -1.84 0.00", "B 4.37 0.33 0.00", "B 3.07 2.43 0.00", "N 4.35 1.77 0.00", "N -4.39 -0.34 0.00", "N -3.07 -2.48 0.00", "B -3.17 0.42 0.00", "N -1.98 -0.32 -0.01", "N -3.20 1.85 0.00", "B -0.57 -3.87 0.00", "B -1.79 -1.72 0.00", "N -0.51 -2.38 0.00"], "landing_from_above": ["Pt 0.00 0.00 0.98", "B -1.83 2.51 0.25", "N -0.54 1.90 0.43", "N -1.85 3.97 0.09", "B 1.85 -3.97 0.07", "B 0.54 -1.88 0.35", "N 1.83 -2.51 0.21", "B 1.90 0.48 0.35", "N 3.09 -0.33 0.22", "B 0.66 2.60 0.15", "N 1.92 1.88 0.09", "B -0.62 4.71 -0.01", "N 0.64 4.02 -0.05", "B 3.08 -1.78 0.20", "B 4.36 0.38 0.07", "B 3.16 2.57 -0.06", "N 4.39 1.82 -0.04", "N -4.36 -0.38 0.09", "N -3.16 -2.57 -0.06", "B -3.09 0.33 0.24", "N -1.92 -0.48 0.42", "N -3.08 1.78 0.23", "B -0.64 -4.02 -0.07", "B -1.92 -1.87 0.14", "N -0.67 -2.60 0.09"], "top_of_the_path": ["Pt 0.01 0.12 0.68", "B -1.88 2.59 0.33", "N -0.65 2.01 0.65", "N -1.89 4.02 0.12", "B 1.86 -3.98 0.01", "B 0.57 -1.85 0.32", "N 1.84 -2.53 0.12", "B 1.91 0.39 0.00", "N 3.10 -0.36 -0.12", "B 0.58 2.62 0.33", "N 1.85 1.82 0.19", "B -0.64 4.74 0.07", "N 0.63 4.03 0.13", "B 3.09 -1.82 -0.03", "B 4.37 0.36 -0.07", "B 3.13 2.53 0.11", "N 4.36 1.80 0.00", "N -4.32 -0.37 0.01", "N -3.13 -2.56 -0.05", "B -3.04 0.36 0.12", "N -1.83 -0.46 0.15", "N -3.09 1.80 0.18", "B -0.63 -4.03 -0.01", "B -1.87 -1.88 0.07", "N -0.64 -2.61 0.11"]}, "run_times": ["relaxation with r²SCAN+rVV10 in our DFT code (2 atoms): 4 s on 8 vCPUs (AMD EPYC).", "starting structures, relaxed by the learned potential PET-MAD-S 1.6 (70 atoms): 67 s on 4 vCPUs (AMD EPYC).", "r²SCAN+rVV10 relaxations in our DFT code, with searches for lower electronic states, 21 runs (70 to 71 atoms): 45 to 314 s each on 16 vCPUs (AMD EPYC).", "a search for resting places and paths, by the learned potential PET-MAD-S 1.6 (71 atoms): 520 s on 8 vCPUs (AMD EPYC).", "r²SCAN+rVV10 climbing elastic band in our DFT code, with a search for lower electronic states at its top, 2 runs (71 atoms): 849 to 1,732 s each on 16 vCPUs (AMD EPYC, Intel Xeon).", "single points in our DFT code, with searches for lower electronic states, by r²SCAN+rVV10, rev-vdW-DF2, RPBE, 4 runs (1 to 71 atoms): 132 to 280 s each on 16 vCPUs (AMD EPYC).", "HSE06+rVV10 single point in our DFT code, started from r²SCAN+rVV10's, with searches for lower electronic states, 4 runs (1 to 71 atoms): 17 to 45 s each on one H200.", "single points in our DFT code, with searches for lower electronic states, by r²SCAN+rVV10 (70 atoms): 87 s on 16 vCPUs (AMD EPYC).", "r²SCAN+rVV10 relaxation of the solid metal in our DFT code (1 atoms): 10 s on 8 vCPUs (AMD EPYC)."]}